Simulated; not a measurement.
{"formula": "Sr3Ni2O6", "space_group": "R-3c", "property": "orbital make-up of the electronic states", "method": {"name": "r²SCAN+U (U = 2.4 eV on Ni), with Löwdin's projections of the states", "program": "our DFT code", "known_error": "In our tests on eleven compounds of Cr to Ni, VASP's U, which acts on other orbitals than our DFT code's, gave the d states 1 to 9 points more of the valence edge, in one made the lowest empty state another band's, and moved the d states' centre up by up to 0.4 eV and the anion's p down by up to 0.6 in the five where those were compared, while another choice of orbitals often changes a share by 10 to 60% of itself."}, "notes": ["Our DFT code projects the states on free atoms' orbitals, made orthogonal by Löwdin's method, and our own script averages over energy, so counts and shares are approximate.", "A shell's centre is the mean energy of the middle 80% of its filled states, over all its element's atoms, and its marks are the means around their 10% and 90% points. Its count includes its share of the bonds, so a formally empty shell has one too.", "What a shell has below the lowest energy that is counted, as in the 2s bands of N, O and F, is left out, so its count can be short.", "Energies are from the valence-band top, and states are counted down to −12 eV. A shell may have gaps between its marks, so its centre is a mean and needn't be a level. Weight in a distant band can pull a mark far out, and the centre too.", "The U lowers the filled states of the shell that it acts on and raises the empty ones, so these figures depend on its size.", "The shares of the highest filled and the lowest empty state are means over any states that are degenerate with them. Those within 0.3 eV can differ, since a flatter band nearby can outweigh that state.", "The rest of the states lies in shells that aren't named, such as most elements' outer s, or in no orbital, as between the atoms. Most metals' empty p shells aren't projected on, so their neighbours' counts and shares take in part of that weight.", "The empty d shell of Sr is projected on for the shares, and not for the counts.", "The d shell of Sr is wide enough to take in part of the neighbours' states, so its weight in the filled states can be too high.", "The remaining notes are on the crystal's structure and ground state.", "In our tests on oxides of divalent Mn or Ni, the gap in r²SCAN with a U was mostly too narrow, by up to 1.8 eV.", "r²SCAN+U can choose the wrong magnetic order, or give one to a crystal that really has none."], "caution": "The crystal's structure or ground state is in some doubt; see the notes after the results.", "structure": {"cell": {"a": 9.486, "c": 10.777}, "sites": [["Sr", "18e", 0.3663, 0, 0.25], ["Ni", "6a", 0, 0, 0.25], ["Ni", "6b", 0, 0, 0], ["O", "36f", 0.0252, 0.1691, 0.3917]], "relaxed_in": "r²SCAN+U (U = 2.4 eV on Ni)", "starting_structure": "a guess, made by putting other elements into another crystal's structure, and relaxing or resizing it with learned potentials"}, "values": {"filled_shells": {"Ni 3d": {"electrons_per_atom": 8.1, "centre_eV": -3.27, "lower_mark_eV": -5.0, "upper_mark_eV": -0.9}, "O 2p": {"electrons_per_atom": 5.2, "centre_eV": -2.1, "lower_mark_eV": -4.5, "upper_mark_eV": -0.5}}, "shares_within_0.3_eV_of_the_valence_band_top_percent": {"O 2p": 73, "Ni 3d": 22, "Sr 4d": 3, "the rest": 2}, "shares_within_0.3_eV_of_the_conduction_band_bottom_percent": {"Ni 3d": 46, "O 2p": 45, "Sr 4d": 4, "the rest": 5}, "shares_of_the_highest_filled_state_percent": {"O 2p": 77, "Ni 3d": 17, "Sr 4d": 3, "the rest": 2}, "shares_of_the_lowest_empty_state_percent": {"Ni 3d": 46, "O 2p": 45, "Sr 4d": 4, "the rest": 5}, "other_spins_edge_below_the_valence_band_top_eV": 0.06, "other_spins_edge_above_the_conduction_band_bottom_eV": 0.07, "top_and_bottom_have_opposite_spins": true}, "ground_state": {"method": "r²SCAN+U", "program": "our DFT code", "energy_above_hull_meV_per_atom": 0, "magnetic_order": "ferromagnetic", "kind_of_order_is_decided_in_this_method": false}, "notes_on_the_results": {"notes": ["The remaining notes are on the crystal's structure and ground state.", "The magnetic order is undecided, since the lowest states are too close to rank with confidence.", "The gap depends on the order: in r²SCAN+U and on the same k-points, another state, with opposed spins and no net moment, has a gap that is 0.06 eV wider."]}, "run_times": {"this_property": ["Our DFT code, r²SCAN+U single point with density of states, 2 runs (22 atoms, 4×4×4 k-mesh, 9×9×9 k-mesh for the density of states, spin-polarised): 29 to 59 s each on 16 vCPUs (AMD EPYC).", "Of these, the runs added for the analysis of the shells used 16 vCPU-minutes.", "Of these, the runs added for the analysis of the band edges used 7.7 vCPU-minutes."]}}